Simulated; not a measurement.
{"formula": "NbN", "space_group": "P-6m2", "property": "Seebeck coefficient against doping and temperature", "of": {"carriers": "electrons"}, "method": {"name": "Boltzmann equation at a constant relaxation time, on r²SCAN's bands with spin–orbit coupling", "program": "The DFT code and BoltzTraP2 26.3.1", "known_error": "In our tests on six undoped semimetals at 300 K, it had the wrong sign in four, and missed the measured coefficients by 9 to 177 μV/K. Our only test on a doped crystal whose bands overlap by over 0.1 eV in r²SCAN was Cu₃SbSe₄, which is really a semiconductor, and there it missed measured coefficients by up to 340 μV/K."}, "notes": ["BoltzTraP2 interpolated the bands from 506 k-points that symmetry leaves distinct, and misses further points near the edges by about 2 meV.", "Each mass is that of one parabolic band with as many electrons and the same conductivity or Seebeck coefficient. Those are of the electrons alone, and count the undoped crystal's own among them.", "The values without an axis are for grains of all orientations side by side.", "While one sign of carrier conducts, the coefficient depends on how the relaxation time changes with energy, and not on its length. The second set of values has scattering in proportion to the density of states, which in doped crystals missed measurements by more, nearly always falling short, and sometimes had the wrong sign. Among undoped semimetals it had the measured sign in CoSi, NbP, NbAs and TaAs, but on r²SCAN's bands not in Fe₂VAl.", "Doping only moves the Fermi level in the static crystal's bands, which is crude at 10²¹ per cm³. Phonon drag and polarons are left out, and whether the crystal can be so doped or so heated isn't calculated.", "The remaining notes are on the crystal's structure and ground state.", "A real form can lie above another if it is made at high pressure or temperature. DFT can also misrank two forms, as r²SCAN puts rutile above anatase, and hcp Co above bcc."], "caution": "Some of these results are doubtful; see the notes after them.", "values": {"net_doping_per_cm3": [1e+18, 1e+19, 1e+20, 1e+21], "seebeck_coefficient_microvolt_per_K": {"300 K": [29, 29, 26, -21], "600 K": [49, 49, 43, -29], "900 K": [61, 60, 54, -26]}, "seebeck_coefficient_with_scattering_by_density_of_states_microvolt_per_K": {"300 K": [5, 5, 0, -19], "600 K": [-2, -2, -8, -35], "900 K": [-12, -12, -16, -41]}, "seebeck_coefficient_by_axis_microvolt_per_K": {"a": {"300 K": [27, 26, 23, -22], "600 K": [45, 45, 39, -31], "900 K": [56, 55, 49, -28]}, "c": {"300 K": [37, 36, 35, -18], "600 K": [62, 62, 57, -22], "900 K": [75, 74, 69, -16]}}, "conductivity_over_relaxation_time_1e18_per_ohm_m_s": {"300 K": [32, 32, 30, 31], "600 K": [35, 35, 34, 34], "900 K": [41, 41, 40, 38]}, "conductivity_over_relaxation_time_by_axis_1e18_per_ohm_m_s": {"a": {"300 K": [36, 35, 34, 37], "600 K": [40, 40, 38, 40], "900 K": [46, 46, 45, 45]}, "c": {"300 K": [24, 24, 22, 20], "600 K": [26, 26, 25, 22], "900 K": [30, 30, 29, 25]}}, "undoped_seebeck_coefficient_microvolt_per_K": {"300 K": 29, "600 K": 49, "900 K": 61}, "undoped_seebeck_coefficient_with_scattering_by_density_of_states_microvolt_per_K": {"300 K": 5, "600 K": -2, "900 K": -12}, "undoped_seebeck_coefficient_by_axis_microvolt_per_K": {"a": {"300 K": 27, "600 K": 45, "900 K": 56}, "c": {"300 K": 37, "600 K": 62, "900 K": 75}}, "undoped_conductivity_over_relaxation_time_1e18_per_ohm_m_s": {"300 K": 32, "600 K": 35, "900 K": 41}, "undoped_conductivity_over_relaxation_time_by_axis_1e18_per_ohm_m_s": {"a": {"300 K": 36, "600 K": 40, "900 K": 46}, "c": {"300 K": 24, "600 K": 26, "900 K": 30}}, "undoped_carriers_of_each_sign_per_cm3": {"300 K": 3.6e+20, "600 K": 4.2e+20, "900 K": 5.2e+20}, "fermi_level_above_the_conduction_band_bottom_eV": {"300 K": [0.12, 0.12, 0.13, 0.29], "600 K": [0.13, 0.13, 0.14, 0.29], "900 K": [0.14, 0.14, 0.16, 0.3]}, "conductivity_mass_in_electron_masses": {"300 K": [1.0, 1.0, 1.0, 1.0], "600 K": [1.0, 1.0, 1.0, 1.0], "900 K": [1.0, 1.0, 1.0, 1.0]}, "seebeck_mass_in_electron_masses": {"300 K": [1.2, 1.2, 1.2, 1.1], "600 K": [1.2, 1.2, 1.2, 1.1], "900 K": [1.1, 1.1, 1.1, 1.1]}, "highest_power_factor_over_relaxation_time_1e10_W_per_m_K2_s": {"300 K": 1.4, "600 K": 2.9, "900 K": 2.5}, "doping_at_that_power_factor_per_cm3": {"300 K": 1e+21, "600 K": 1e+21, "900 K": 1e+21}, "seebeck_coefficient_at_that_power_factor_microvolt_per_K": {"300 K": -21, "600 K": -29, "900 K": -26}, "overlap_of_these_bands_eV": 0.45}, "structure": {"cell": {"a": 2.953, "c": 2.877}, "sites": [["Nb", "1a", 0, 0, 0], ["N", "1d", "1/3", "2/3", 0.5]], "relaxed_in": "r²SCAN", "starting_structure": "a calculated one from the Materials Project"}, "ground_state": {"method": "r²SCAN", "program": "dft", "energy_above_hull_meV_per_atom": 6, "magnetic_order": "none"}, "notes_on_the_results": {"notes": ["The undoped crystal's own electrons and holes change the coefficient by 10 μV/K or more up to 10²¹ per cm³ at 300 K, up to 10²¹ at 600 K and up to 10²¹ at 900 K, and the second set's often at heavier doping and lower temperature too. Those values, of which some even have their sign reversed, hang on the overlap, and on giving electrons and holes the same relaxation time. r²SCAN can close a real gap. HSE06 gives these bands no gap.", "The bands have an overlap of 0.45 eV, against an overlap of 0.56 eV without spin–orbit coupling. A narrow gap or an overlap can change much with the method, and these results with it.", "Within 0.3 eV of their bottom, the conduction bands have minima at A (one valley). Valleys with a barrier of under 15 meV between them count as one.", "If the real crystal has a gap, even HSE06 may leave it too narrow or closed, since the structure was relaxed without one, which can move the bonds that set it.", "The undoped values hang on the overlap, and the coefficient above all on the assumption that electrons and holes have the same relaxation time. At 600 and 900 K the two sets disagree even in its sign, so the bands alone don't settle it.", "The highest power factor is sought among the dopings of 10¹⁷ to 10²¹ per cm³ that give the coefficient the carriers' own sign, and leave the Fermi level within 0.5 eV of the overlap. At 300, 600 and 900 K it is still rising at one of those limits. At 300, 600 and 900 K its coefficient is under 100 μV/K in size, so the carriers' own conduction of heat would leave a poor thermoelectric.", "The remaining notes are on the crystal's structure and ground state.", "The crystal lies 6 meV per atom above another structure of this formula, one built by analogy with a form of TaN, in space group P-62m."]}, "run_times": {"this_property": ["r²SCAN+SOC single point with band energies, 3 runs (2 atoms, 14×14×14 k-mesh): from 13 s (bands at 147 k-points) to 14 s (bands at 191 k-points) on 4 vCPUs (AMD EPYC), summing to 41 s.", "BoltzTraP2, band interpolation and Boltzmann transport (2 atoms, 6 bands, 506 irreducible k-points): 19 s on 4 vCPUs (AMD EPYC).", "BoltzTraP2, band interpolation and search for valleys (2 atoms, 6 bands, 506 irreducible k-points): 14 s on 4 vCPUs (AMD EPYC).", "Together these used 4.9 vCPU-minutes."]}}